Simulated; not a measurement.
{"material": "amorphous La₆₀Hf₄₀ oxynitride with 7% N", "family": "amorphous high-κ oxides", "design": {"base": "Hf", "second": "La", "second_percent": 60, "third": null, "third_percent": 0, "fourth": null, "fourth_percent": 0, "nitrogen": 7}, "nominal_atomic_percent": {"Hf": 15.14, "La": 22.71, "N": 4.35, "O": 57.81}, "method": "One cell of this glass, which learned potentials quenched from the melt and DFT then relaxed. One cell's values scatter about the glass's. Springs kept the hot anions from pairing. So fast a quench leaves more disorder than a real glass has, and the composition may really crystallise or unmix. VASP then calculated the cells in r²SCAN+rVV10 at one k-point, without spin. A cell counts as relaxed if no force is over 0.15 eV/Å. A learned potential proposes how the ions follow a strain or a field, and directions in which it slides are pinned. That can leave one cell's modulus a fifth too high. The moduli are Voigt's averages, an upper bound. Neighbours are counted within 1.32 times the cation's usual distance to its three nearest anions, and their means are over the cations. The mean bond length averages each kind of bond's median. The formation energy is from the elements' crystals and molecules, whose runs had their own cutoff and k-meshes, with no correction. The electrons' responses are plain r²SCAN's. The spectrum is of independent electrons on a finer mesh, with the empty bands raised by HSE06's shift. Tauc's line is fitted where α is 30,000 to 200,000 per cm, and no gap is given where it ends well below the cells' lowest transitions. The index is at 633 nm, from ε∞ in a finite field, with that spectrum's dispersion.", "check_against_measurements": {"summary": "Against measurements on dense films and bulk glasses of oxides and oxynitrides, this method's mean error, and its root-mean-square error in a change, were: density 1% low and 5% (45 cases); Young's modulus 18% low and 21% (29 cases); index 1% high and 3% (34 cases); dielectric constant κ 3% low and 37% (76 cases); Tauc gap 13% low and 23% (31 cases, and 1 with no value). Over amorphous materials of all sorts, they were 1% high and 2% for 50 bond lengths, and 1% high and 13% for 53 coordination numbers. No formation energy or thermal conductivity was compared.", "properties": {"density": {"bar": "met", "least_change_taken_as_resolved": "12%"}, "Young's modulus": {"bar": "missed, with an error in a change of 21% (23% among films), against a bar of 11% and 64% for predicting no change", "least_change_taken_as_resolved": "26%"}, "refractive index": {"bar": "missed, with an error in a change of 4.1% among films, against a bar of 3.5% and 19% for predicting no change", "least_change_taken_as_resolved": "7%"}, "dielectric constant κ": {"bar": "missed, with an error in a change of 37% (45% among films), against a bar of 15% and 90% for predicting no change", "least_change_taken_as_resolved": "57%"}, "Tauc gap": {"bar": "missed, with an error in a change of 23%, against a bar of 9% and 39% for predicting no change", "least_change_taken_as_resolved": "26%"}, "mean bond length": {"bar": "missed, with an error in a change of 2.7% among films, against a bar of 2% and 22% for predicting no change", "least_change_taken_as_resolved": "4%"}, "mean coordination number": {"bar": "missed, with an error in a change of 13% (15% among films), against a bar of 10% and 69% for predicting no change", "least_change_taken_as_resolved": "17%"}}}, "known_limit": "In the comparison with measurements, five of nine films with much La or Zr had a calculated κ of 1.6 to 1.8 times the measured one, though two of LaLuO₃ had a third too little. So a rise in κ that comes from adding either may not be real.", "atoms_in_the_cell": {"Hf": 15, "La": 22, "N": 4, "O": 57}, "density_g_per_cm3": 7.434, "youngs_modulus_gpa": 97.887, "mean_coordination": 6.351, "mean_bond_length_angstrom": 2.336, "formation_energy_ev_per_atom": -3.581, "static_dielectric_constant": 22.778, "refractive_index": 2.112, "tauc_gap_ev": 4.524, "bulk_modulus_gpa": 95.506, "shear_modulus_gpa": 36.822, "electronic_dielectric_constant": 4.305, "hse06_gap_between_levels_at_gamma_ev": 4.243, "failures": [], "structure_from_the_learned_potential": {"cubic_cell_side_angstrom": 11.447, "positions_angstrom": {"Hf": [[5.735, 2.256, 7.238], [5.542, 6.184, 8.636], [6.901, 11.18, 5.525], [9.129, 7.336, 9.213], [8.492, 3.184, 9.058], [5.486, 1.435, 10.819], [11.005, 4.713, 7.582], [1.183, 6.832, 5.801], [2.587, 3.967, 7.124], [8.513, 10.287, 2.132], [3.277, 4.246, 10.303], [0.982, 1.704, 9.734], [4.557, 10.424, 2.295], [6.298, 1.612, 3.194], [7.6, 5.164, 6.54]], "La": [[3.094, 2.358, 1.62], [6.584, 4.867, 0.33], [1.625, 10.3, 0.137], [4.078, 10.83, 8.696], [0.945, 4.429, 3.781], [4.499, 8.452, 5.681], [3.184, 6.958, 1.928], [4.65, 4.649, 4.488], [11.239, 4.559, 11.34], [3.2, 0.935, 4.913], [9.16, 8.643, 5.826], [2.429, 7.259, 9.175], [1.043, 10.089, 7.111], [6.845, 7.34, 3.164], [5.964, 8.618, 11.147], [8.865, 1.808, 0.663], [10.306, 7.587, 1.551], [9.622, 10.864, 9.636], [1.178, 9.41, 3.549], [10.208, 1.555, 6.493], [11.206, 1.082, 3.137], [9.094, 4.313, 3.174]], "N": [[6.744, 3.979, 8.072], [4.065, 2.824, 6.297], [5.456, 11.314, 4.016], [4.597, 3.211, 11.437]], "O": [[8.777, 1.318, 8.45], [2.316, 3.058, 8.902], [1.555, 3.057, 11.317], [5.604, 10.833, 10.382], [4.695, 6.867, 3.986], [10.818, 3.208, 9.154], [10.941, 5.674, 5.708], [2.579, 0.576, 10.285], [9.765, 8.993, 8.199], [1.695, 2.277, 3.559], [2.542, 5.199, 5.459], [2.014, 5.711, 10.947], [5.338, 0.816, 1.425], [6.548, 9.497, 1.916], [1.533, 7.078, 3.855], [4.757, 5.79, 10.482], [0.704, 3.285, 6.662], [8.485, 10.924, 0.259], [2.65, 11.348, 2.163], [10.605, 10.33, 2.218], [3.926, 9.179, 0.694], [3.747, 5.156, 8.355], [0.063, 8.576, 5.576], [7.343, 5.147, 4.576], [8.924, 11.011, 5.814], [0.132, 0.494, 8.253], [10.529, 2.893, 1.678], [11.06, 5.515, 2.116], [2.977, 4.712, 2.6], [1.146, 8.354, 1.363], [5.609, 6.816, 1.318], [7.222, 6.765, 9.747], [7.346, 3.099, 2.077], [4.767, 8.056, 8.731], [2.44, 8.013, 6.834], [6.857, 1.906, 5.309], [10.485, 5.928, 9.247], [4.611, 2.574, 3.459], [3.532, 9.218, 3.574], [4.839, 1.662, 8.933], [8.28, 6.068, 1.806], [8.913, 8.569, 3.281], [9.187, 3.856, 7.098], [5.902, 0.145, 7.133], [11.203, 0.593, 10.985], [9.465, 8.313, 10.916], [5.808, 6.218, 6.615], [8.243, 0.603, 2.919], [10.291, 2.681, 4.452], [8.575, 6.732, 7.222], [0.772, 11.416, 5.035], [6.811, 9.119, 5.467], [1.274, 5.761, 7.705], [1.876, 9.464, 9.36], [8.848, 4.047, 10.871], [7.244, 2.155, 10.465], [3.207, 10.646, 6.497]]}}, "structure_relaxed_by_dft": {"cubic_cell_side_angstrom": 11.439, "positions_angstrom": {"Hf": [[5.728, 2.24, 7.241], [5.543, 6.144, 8.622], [6.907, 11.18, 5.531], [9.121, 7.33, 9.194], [8.484, 3.197, 9.054], [5.487, 1.426, 10.811], [10.989, 4.723, 7.577], [1.177, 6.825, 5.8], [2.58, 3.957, 7.126], [8.508, 10.271, 2.117], [3.266, 4.235, 10.303], [0.971, 1.709, 9.74], [4.559, 10.416, 2.28], [6.315, 1.612, 3.184], [7.588, 5.16, 6.518]], "La": [[3.111, 2.362, 1.633], [6.603, 4.845, 0.304], [1.609, 10.299, 0.151], [4.082, 10.789, 8.716], [0.942, 4.409, 3.795], [4.512, 8.439, 5.716], [3.169, 6.926, 1.904], [4.633, 4.657, 4.489], [11.239, 4.564, 11.339], [3.21, 0.905, 4.905], [9.146, 8.637, 5.815], [2.449, 7.26, 9.181], [1.021, 10.082, 7.11], [6.833, 7.318, 3.143], [5.96, 8.586, 11.129], [8.874, 1.802, 0.642], [10.3, 7.587, 1.549], [9.611, 10.849, 9.618], [1.188, 9.396, 3.555], [10.203, 1.575, 6.483], [11.214, 1.077, 3.112], [9.087, 4.303, 3.154]], "N": [[6.71, 4.013, 8.083], [4.06, 2.809, 6.289], [5.479, 11.296, 3.999], [4.6, 3.207, 11.429]], "O": [[8.738, 1.326, 8.459], [2.306, 3.039, 8.893], [1.572, 3.066, 11.308], [5.638, 10.819, 10.377], [4.682, 6.878, 3.984], [10.812, 3.201, 9.147], [10.924, 5.666, 5.701], [2.577, 0.575, 10.284], [9.739, 8.993, 8.186], [1.706, 2.264, 3.573], [2.534, 5.191, 5.461], [2.021, 5.724, 10.958], [5.34, 0.813, 1.426], [6.551, 9.483, 1.904], [1.543, 7.075, 3.856], [4.746, 5.777, 10.464], [0.691, 3.286, 6.658], [8.477, 10.915, 0.251], [2.653, 11.352, 2.169], [10.606, 10.316, 2.196], [3.913, 9.188, 0.677], [3.734, 5.144, 8.346], [0.051, 8.555, 5.581], [7.321, 5.144, 4.552], [8.931, 11.005, 5.815], [0.127, 0.5, 8.256], [10.534, 2.9, 1.669], [11.065, 5.528, 2.12], [2.971, 4.693, 2.595], [1.145, 8.34, 1.353], [5.588, 6.804, 1.304], [7.213, 6.77, 9.731], [7.344, 3.093, 2.057], [4.761, 8.048, 8.717], [2.429, 8.016, 6.826], [6.86, 1.903, 5.308], [10.495, 5.939, 9.25], [4.632, 2.573, 3.462], [3.529, 9.26, 3.606], [4.837, 1.659, 8.932], [8.276, 6.055, 1.792], [8.907, 8.557, 3.284], [9.164, 3.863, 7.105], [5.879, 0.131, 7.13], [11.18, 0.618, 10.998], [9.446, 8.311, 10.904], [5.797, 6.215, 6.596], [8.268, 0.607, 2.882], [10.291, 2.681, 4.436], [8.577, 6.709, 7.216], [0.764, 11.403, 5.032], [6.812, 9.12, 5.482], [1.271, 5.764, 7.704], [1.828, 9.445, 9.37], [8.857, 4.078, 10.852], [7.225, 2.212, 10.475], [3.191, 10.649, 6.532]]}}, "run_times": ["melt and quench on the learned potential PET-MAD-S 1.6 (with VASP's single points, to correct its pressure), 6 runs (98 to 100 atoms): 6,245 to 12,707 s each on 4 vCPUs (AMD EPYC).", "r²SCAN+rVV10 relaxation in VASP, 6 runs (98 to 100 atoms): 895 to 7,930 s each on 16 vCPUs (AMD EPYC, Intel Xeon).", "r²SCAN response to a field in VASP, 4 runs (98 to 100 atoms): 2,625 to 5,876 s each on 16 vCPUs (AMD EPYC).", "r²SCAN+rVV10 force constants in VASP, 4 runs (98 to 100 atoms): 991 to 1,864 s each on 16 vCPUs (AMD EPYC, Intel Xeon).", "r²SCAN+rVV10 elastic constants in VASP, 6 runs (98 to 100 atoms): 1,858 to 8,986 s each on 16 vCPUs (AMD EPYC, Intel Xeon).", "HSE06 levels in VASP, 4 runs (98 to 100 atoms): 350 to 476 s each on 16 vCPUs (Intel Xeon).", "r²SCAN optical spectrum in VASP, 4 runs (98 to 100 atoms): 817 to 1,256 s each on 16 vCPUs (AMD EPYC, Intel Xeon).", "r²SCAN response to a field in VASP (again, by damped steps, as the Born charges had missed their sum rule) (98 atoms): 6,918 s on 16 vCPUs (AMD EPYC)."]}